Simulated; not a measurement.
{"formula": "VOF2", "space_group": "Cc", "property": "Bader charges", "method": {"name": "r²SCAN+U (U = 1 eV on V), with Bader's analysis of the density", "program": "our DFT code", "known_error": "In our tests on over 100 crystals, our DFT code's and VASP's mean charges of an element differed by 0.01 e in the median, and by about 0.3 e at most, in perchlorates, where our DFT code's match a calculation with all the electrons."}, "notes": ["A Bader charge is not an oxidation state: in a salt it's usually smaller, and in an alloy it also counts how the atoms share the space.", "Our own script averages the atoms' charges, and gives any maximum of the density on a bond between two like atoms of a non-metal or metalloid to those atoms.", "The remaining notes are on the crystal's structure and ground state.", "In our tests on five chlorides and bromides, the gap in r²SCAN with a U was up to 1.5 eV too narrow. We have tested no fluoride, whose gap may be several eV too narrow.", "r²SCAN+U can choose the wrong magnetic order, or give one to a crystal that really has none.", "A U can give moments to a compound with one d electron that really has none, as it does the metal SrVO₃, and VO₂, whose ions really pair."], "values": {"mean_charges_e": {"V": 2.29, "O": -0.88, "F": -0.71}, "mean_basin_volumes_Å3": {"V": 7.1, "O": 14.8, "F": 13.7}}, "structure": {"cell": {"a": 8.857, "b": 5.093, "c": 13.178, "beta": 90.46}, "sites": [["V", "4a", 0, 0.0117, 0], ["V", "4a", 0.1656, 0.4723, 0.1649], ["V", "4a", 0.3226, 0.0318, 0.8339], ["O", "4a", 0.1082, 0.2008, 0.0706], ["O", "4a", 0.2728, 0.2981, 0.2377], ["O", "4a", 0.3578, 0.2769, 0.9088], ["F", "4a", 0.0206, 0.301, 0.5765], ["F", "4a", 0.1541, 0.1151, 0.4084], ["F", "4a", 0.1819, 0.199, 0.7412], ["F", "4a", 0.3145, 0.4002, 0.5702], ["F", "4a", 0.4539, 0.2227, 0.3982], ["F", "4a", 0.4773, 0.0978, 0.7353]], "relaxed_in": "r²SCAN+U (U = 1 eV on V)", "starting_structure": "a calculated one from the Materials Project"}, "ground_state": {"method": "r²SCAN+U", "program": "our DFT code", "energy_above_hull_meV_per_atom": 19, "magnetic_order": "ferrimagnetic"}, "notes_on_the_results": {"notes": ["The remaining notes are on the crystal's structure and ground state.", "The crystal lies 19 meV per atom above another structure of this formula, one from our own calculations in space group Cc too but with its atoms arranged differently."]}, "run_times": {"this_property": ["Our DFT code, r²SCAN+U single point with Bader charges (24 atoms, 120 k-points, spin-polarised): 62 s on 16 vCPUs (AMD EPYC)."]}}